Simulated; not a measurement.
{"formula": "Ba2OSe", "space_group": "Pmn2_1", "property": "point defect", "of": {"defect": "F on O's site"}, "method": {"name": "r²SCAN+rVV10 supercell at one k-point, searched from several starting structures in PBEsol, relaxed in VASP, given its energies by single points in our DFT code, corrected for its size, and set against HSE06's band edges", "program": "VASP 6.6.1 for the supercells' structures, with our DFT code for their energies, our DFT code for the band edges and the permittivity, and pydefect 0.10.1 for the correction", "known_error": "Twenty donors' levels were 0.15 eV from measured ones on average, but the seven deeper than 0.1 eV were 0.4 off and the worst 1.4; formation energies were 0.5 eV off for Schottky and Frenkel pairs, nearly all in halides, and a like calculation of neutral oxygen vacancies was 0.8 eV off. All those tests but the oxygen vacancies' had VASP's energies for the supercells, and not our DFT code's. The cells weren't relaxed again in our DFT code, which would usually change the energies only slightly."}, "notes": ["Charges from +1 to −1 were calculated, in a supercell of 48 atoms whose images lie 10.7 Å apart. There, at one mean-value k-point, away from Γ, VASP relaxed ten defect structures with PBEsol, and then, with r²SCAN+rVV10, the best at each charge that the defect held. A relaxation stops, often at its first step in the second functional, once it is predicted to gain under 4 meV more in the first or 8 meV in the second, and that gain is counted. One that runs out of steps may have up to 50 meV left. The size correction (after Kumagai and Oba) uses a static permittivity of 13 to 22 by axis.", "The remaining notes are on the crystal's structure and ground state.", "The gap in r²SCAN+rVV10 is typically 20 to 30% too narrow, by our tests."], "caution": "Some of these results are doubtful; see the notes after them.", "values": {"host_band_gap_eV": 2.9, "stable_charges": [1, 0], "further_charges_may_be_stable": true, "transition_levels": [{"charges": "+1/0", "above_valence_band_eV": 2.88, "below_conduction_band_eV": 0.02, "kind": "shallow donor"}], "formation_energy_with_fermi_level_at_valence_band_top_eV": {"+1": -2.31, "0": 0.57}, "formation_energy_with_fermi_level_in_mid_gap_eV": -0.86, "growth_for_these_energies": {"favours_the_defect": "most", "chemical_potentials_from_elements_at_0_K_eV": {"F": -6.33, "O": -5.66}, "in_equilibrium_with": ["the phases into which the crystal would decompose, in its place", "elemental Ba", "solid BaO from the Materials Project", "solid BaF₂ from the Materials Project"]}}, "structure": {"cell": {"a": 4.107, "b": 8.483, "c": 6.553}, "sites": [["Ba", "2a", 0, 0.07, 0], ["Ba", "2a", 0, 0.6508, 0.0856], ["O", "2a", 0, 0.1251, 0.6207], ["Se", "2a", 0, 0.6479, 0.5933]], "relaxed_in": "r²SCAN+rVV10", "starting_structure": "a calculated one from the Open Quantum Materials Database"}, "ground_state": {"method": "r²SCAN+rVV10", "program": "our DFT code", "energy_above_hull_meV_per_atom": 104, "magnetic_order": "none"}, "notes_on_the_results": {"notes": ["Aligned by the mean electrostatic potential, HSE06's valence-band top lies 0.37 eV below r²SCAN+rVV10's, and its conduction-band bottom 0.29 eV above r²SCAN+rVV10's, whose gap is 2.24 eV with the supercell's settings. Unless it is said below, a deep level stays put while those edges move, so its depth changes by that edge's shift.", "The formation energies and levels are from single points in our DFT code with r²SCAN+rVV10, at the same k-point, on the structures that VASP relaxed: the perfect cell's and the defect's at a charge of +1. The elements' energies are our DFT code's too, as the chemical potentials are. The structures, the spins, the orbitals that decide which states count and the band masses are VASP's. So are r²SCAN's own gap and band edges above.", "The level (+1/0) is shallow: no deeper state of its electron was found by a search that began in PBEsol, and a hydrogen-like model with a calculated band mass of 0.45 free-electron masses binds it by roughly 0.022 eV.", "At a charge of +1, it has 5 Ba at 2.68 to 2.96 Å, where O had 5 Ba at 2.53 to 2.81 Å.", "These energies put the crystal 104 meV per atom above its competing phases of other formulas, so it is taken as level with them, which narrows the chemical potentials' range or fixes them.", "At a charge of −1 the extra electrons spread widely from each of the search's usual starting structures that settled in PBEsol, whose conduction band lies too low. So four distorted starting structures were relaxed again at a k-point where that band lies 0.37 eV higher. None gave a settled structure with those electrons localised in the gap. A DX centre isn't ruled out.", "F₂ and O₂ are taken as no richer than at 1000 K and 1 bar, and all else is at 0 K. With the Fermi level less than 2.31 eV above the valence-band top its energy is below zero, so it would form until it had pushed the Fermi level back. No growth is in equilibrium with so unstable a crystal. Its own atoms' chemical potentials are on average 0.10 eV higher than those that are used, and one element's may be many times that, which would shift the formation energies, but not the levels.", "Only the nearest neighbours are listed, so longer bonds may be left out. HSE06 often makes so wide a gap too narrow, by a few tenths of an eV or, in the widest, by over 2 eV, so levels may lie further from one edge or both than is given, and one just inside the true gap may be missed. The edges' error also passes into the formation energies of charged states, and of those with a shallow or localised carrier.", "The remaining notes are on the crystal's structure and ground state.", "Another structure of this formula, one built by analogy with a form of Ba₂OTe, in space group P4/nmm, lies 75 meV per atom below the crystal."]}, "run_times": {"this_property": ["Our DFT code, r²SCAN single point, 2 runs (8 atoms): 15 s (54 k-points) and 27 s (168 k-points) on 4 vCPUs (Intel Xeon).", "Our DFT code, r²SCAN single point with band energies, 3 runs (8 atoms): from 15 s (54 k-points, bands at 4 k-points) to 45 s (54 k-points, bands at 84 k-points) on 4 vCPUs (Intel Xeon), summing to 77 s.", "Our DFT code, HSE06 single point with band energies (8 atoms, 54 k-points, bands at 4 k-points): 80 s on 16 vCPUs (Intel Xeon).", "Our DFT code, r²SCAN DFPT Γ-point phonons, permittivity and Born charges with their ground state (8 atoms, 72 k-points, further k-points of its own for the field's response): 55 s on 16 vCPUs (Intel Xeon).", "pydefect, finite-size charge corrections, 9 runs: 2 s each on 4 vCPUs (AMD EPYC), summing to 18 s.", "Our DFT code, r²SCAN+rVV10 single point, 2 runs (48 atoms, 1 k-point): 50 s and 74 s (charged cell) on 4 vCPUs (Intel Xeon).", "Our DFT code, r²SCAN+rVV10 single point with band energies (8 atoms, 108 k-points, bands at 4 k-points): 32 s on 4 vCPUs (Intel Xeon).", "Its runs, timed or not, include those on the perfect crystal, and any on an element, but not those behind its hull of competing phases."]}}